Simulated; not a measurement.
{"formula": "Ga2GeSe4", "space_group": "Cccm", "property": "spin–orbit splittings at the band edges", "method": {"name": "r²SCAN with spin–orbit coupling", "program": "dft", "known_error": "In our tests on 11 semiconductors with no atom heavier than tellurium, r²SCAN's split-off energies were typically 5% under the measured ones (in Carrier and Wei, arXiv:cond-mat/0403409), while its gaps are usually too narrow, and its spin splittings have had only one test against measurement (Sakano et al., arXiv:1205.3005)."}, "notes": ["The bands, and so the gap, were made self-consistent with spin–orbit coupling, with no atom moved.", "The crystal has an inversion, which with time reversal keeps every level twofold, so no band's spins are split.", "Coordinates of k are in the reciprocal axes of the conventional cell.", "The remaining notes are on the crystal's structure and ground state.", "The gap in r²SCAN is typically 20 to 30% too narrow, by our tests."], "structure": {"cell": {"a": 6.282, "b": 10.39, "c": 10.378}, "sites": [["Ga", "8l", 0.002, 0.2659, 0], ["Ge", "4a", 0, 0, 0.25], ["Se", "8k", 0.25, 0.25, 0.1778], ["Se", "8l", 0.2253, 0.926, 0]], "relaxed_in": "r²SCAN", "starting_structure": "a guess, made by putting other elements into another crystal's structure, and relaxing or resizing it with learned potentials"}, "values": {"r²SCAN_gap_without_the_coupling_eV": 1.64, "r²SCAN_gap_with_the_coupling_eV": 1.61, "valence_top_at": "zone-boundary point k = (0, 0, 0.5)", "conduction_bottom_at": "near k = (0.31, 1, 0)", "valence_spin_splitting_meV": 0, "valence_spin_splitting_coefficient_α_eV_Å": 0, "conduction_spin_splitting_meV": 0, "conduction_spin_splitting_coefficient_α_eV_Å": 0}, "ground_state": {"method": "r²SCAN", "program": "dft", "energy_above_hull_meV_per_atom": 128, "magnetic_order": "none"}, "notes_on_the_results": {"notes": ["Without the coupling, neither edge is a threefold level that lies clear of the other bands, so no split-off energy is given."]}, "run_times": {"this_property": ["r²SCAN+SOC single point with band energies (14 atoms, 32 k-points, with a search for the band edges over many further k-points): 28 s on 16 vCPUs (AMD EPYC)."]}}